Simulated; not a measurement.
{"formula": "LaPd4As2", "space_group": "P4_2/mnm", "property": "electric field gradients and quadrupole couplings", "method": {"name": "r²SCAN", "program": "dft", "known_error": "In our tests on 74 crystals, 83 quadrupole couplings of various elements lay typically 10% from the measured ones, and within 25% four times in five, though small ones can be far off."}, "notes": ["The gradients are for atoms at rest. Vzz is the tensor's principal value of largest size. A coupling is the size of eQVzz/h, for the isotope's tabulated quadrupole moment Q (Stone, IAEA, INDC(NDS)-0833, 2021)."], "caution": "Some of these results are doubtful; see the notes after them.", "structure": {"cell": {"a": 7.834, "c": 4.071}, "sites": [["La", "2a", 0, 0, 0], ["Pd", "8i", 0.1551, 0.593, 0], ["As", "4f", 0.2808, 0.2808, 0]], "relaxed_in": "r²SCAN", "starting_structure": "a calculated one from the Alexandria database"}, "values": {"sites": {"La": {"Vzz_1e21_V_per_m2": -5.06, "asymmetry": 0.6, "isotope": "139La", "quadrupole_coupling_size_MHz": 25.2, "highest_NQR_line_MHz": 5.2}, "Pd": {"Vzz_1e21_V_per_m2": null}, "As": {"Vzz_1e21_V_per_m2": -14.4, "asymmetry": 0.66, "Vzz_axis": "at right angles to c", "isotope": "75As", "quadrupole_coupling_size_MHz": 108, "highest_NQR_line_MHz": 58.0}}}, "ground_state": {"method": "r²SCAN", "program": "dft", "energy_above_hull_meV_per_atom": 0, "magnetic_order": "none"}, "notes_on_the_results": {"notes": ["In 10²¹ V/m², Vzz comes out as −1.77 (asymmetry 0.50) at Pd. That isn't given as a value, since it's what is left of large parts that cancel, on which our codes have disagreed.", "By Löwdin's projections, As's p orbital along the axis of Vzz holds 1.33 electrons, and the two across it 1.17 each on average. These counts move charge from anions to cations, so they compare only between sites with like neighbours, and to about 0.03 electron. In our tests an imbalance of under 0.2 electron followed the gradient poorly.", "At La, a coarser mesh of k-points may change the gradient by up to a quarter, or by 0.04 × 10²¹ V/m² where it is small."]}, "run_times": {"this_property": ["r²SCAN single point with electric field gradients (14 atoms, 704 k-points): 18 s on 16 vCPUs (AMD EPYC).", "r²SCAN single point with electric field gradients (14 atoms, 350 k-points): 30 s on 4 vCPUs (AMD EPYC).", "r²SCAN single point (14 atoms, 350 k-points): 40 s on 4 vCPUs (AMD EPYC).", "Together these used 9.5 vCPU-minutes."]}}